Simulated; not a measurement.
{"formula": "Sn3WO6", "space_group": "C2/c", "property": "shifts of the vibrations at Γ with pressure", "method": {"name": "harmonic modes at Γ, from force constants by displacements in r²SCAN+rVV10, in cells with 2% less and more volume, with the shape and atoms relaxed", "program": "The DFT code, with our own scripts for the modes and their slopes", "known_error": "In our tests on 14 insulators without moments, half of 62 measured slopes, all under 10 cm⁻¹ per GPa, were met within 0.4, and nine in ten within 1.1."}, "notes": ["A Grüneisen parameter is −d ln ν/d ln V, and a slope is that times the frequency over the bulk modulus, both at zero pressure and 0 K.", "Under 50 cm⁻¹ neither a Grüneisen parameter nor a slope counts as a value, since a small error in the forces can change them much.", "In our tests, two codes' Grüneisen parameters differed by up to 0.15 for lines above 170 cm⁻¹, and mostly by up to 0.4 for those from 90 to 150, and none under 90 was compared. For a line near 90 cm⁻¹ that pressure softens fast, they were −5.9 and −4.4.", "Polar modes are taken at their transverse frequencies.", "The cell's angles change too, so the axes' changes needn't add up to the volume's.", "The values leave out spin–orbit coupling.", "The remaining notes are on the crystal's structure and ground state.", "The gap in r²SCAN+rVV10 is typically 20 to 30% too narrow, by our tests."], "structure": {"cell": {"a": 12.684, "b": 8.04, "c": 13.693, "beta": 111.49}, "sites": [["Sn", "8f", 0.0733, 0.1262, 0.1171], ["Sn", "8f", 0.1624, 0.4364, 0.3721], ["Sn", "8f", 0.1668, 0.1494, 0.8844], ["W", "8f", 0.0792, 0.3689, 0.5913], ["O", "8f", 0.0441, 0.1453, 0.5432], ["O", "8f", 0.0455, 0.4004, 0.0796], ["O", "8f", 0.0634, 0.3568, 0.8799], ["O", "8f", 0.1707, 0.3417, 0.722], ["O", "8f", 0.1869, 0.3926, 0.5307], ["O", "8f", 0.2101, 0.1407, 0.0596]], "relaxed_in": "r²SCAN+rVV10", "starting_structure": "a calculated one from the Materials Project"}, "values": {"highest_mode_slope_cm-1_per_GPa": -3.4, "highest_mode_gruneisen_parameter": -0.12, "least_gruneisen_parameter_of_modes_from_50_cm-1": -0.35, "modes": [{"frequency_cm-1": 21, "symmetry": "Au", "allowed_in": "infrared", "gruneisen_parameter": null, "slope_cm-1_per_GPa": null, "kinetic_energy_and_motion": "Sn 60%, W 26%"}, {"frequency_cm-1": 26, "symmetry": "Bu", "allowed_in": "infrared", "gruneisen_parameter": null, "slope_cm-1_per_GPa": null, "kinetic_energy_and_motion": "Sn 50%, W 33%, O 17%"}, {"frequency_cm-1": 43, "symmetry": "Bg", "allowed_in": "Raman", "gruneisen_parameter": null, "slope_cm-1_per_GPa": null, "kinetic_energy_and_motion": "Sn 80%"}, {"frequency_cm-1": 45, "symmetry": "Bu", "allowed_in": "infrared", "gruneisen_parameter": null, "slope_cm-1_per_GPa": null, "kinetic_energy_and_motion": "Sn 71%, W 15%"}, {"frequency_cm-1": 45, "symmetry": "Au", "allowed_in": "infrared", "gruneisen_parameter": null, "slope_cm-1_per_GPa": null, "kinetic_energy_and_motion": "Sn 76%"}, {"frequency_cm-1": 47, "symmetry": "Ag", "allowed_in": "Raman", "gruneisen_parameter": null, "slope_cm-1_per_GPa": null, "kinetic_energy_and_motion": "Sn 82%"}, {"frequency_cm-1": 56, "symmetry": "Au", "allowed_in": "infrared", "gruneisen_parameter": 2.8, "slope_cm-1_per_GPa": 5.0, "kinetic_energy_and_motion": "Sn 73%, W 17%"}, {"frequency_cm-1": 60, "symmetry": "Bg", "allowed_in": "Raman", "gruneisen_parameter": 1.7, "slope_cm-1_per_GPa": 3.2, "kinetic_energy_and_motion": "Sn 92%"}, {"frequency_cm-1": 64, "symmetry": "Ag", "allowed_in": "Raman", "gruneisen_parameter": 2.0, "slope_cm-1_per_GPa": 4.1, "kinetic_energy_and_motion": "Sn 94%"}, {"frequency_cm-1": 64, "symmetry": "Bu", "allowed_in": "infrared", "gruneisen_parameter": 1.1, "slope_cm-1_per_GPa": 2.3, "kinetic_energy_and_motion": "Sn 88%"}, {"frequency_cm-1": 71, "symmetry": "Au", "allowed_in": "infrared", "gruneisen_parameter": 1.7, "slope_cm-1_per_GPa": 3.7, "kinetic_energy_and_motion": "Sn 77%"}, {"frequency_cm-1": 74, "symmetry": "Bg", "allowed_in": "Raman", "gruneisen_parameter": -0.1, "slope_cm-1_per_GPa": -0.2, "kinetic_energy_and_motion": "Sn 81%, O 15%"}, {"frequency_cm-1": 74, "symmetry": "Ag", "allowed_in": "Raman", "gruneisen_parameter": 0.3, "slope_cm-1_per_GPa": 0.6, "kinetic_energy_and_motion": "Sn 76%, O 19%"}, {"frequency_cm-1": 80, "symmetry": "Bu", "allowed_in": "infrared", "gruneisen_parameter": 1.4, "slope_cm-1_per_GPa": 3.5, "kinetic_energy_and_motion": "Sn 69%, O 20%"}, {"frequency_cm-1": 81, "symmetry": "Ag", "allowed_in": "Raman", "gruneisen_parameter": 0.3, "slope_cm-1_per_GPa": 0.7, "kinetic_energy_and_motion": "Sn 77%, W 16%"}, {"frequency_cm-1": 81, "symmetry": "Au", "allowed_in": "infrared", "gruneisen_parameter": 0.8, "slope_cm-1_per_GPa": 2.0, "kinetic_energy_and_motion": "Sn 72%, W 15%"}, {"frequency_cm-1": 83, "symmetry": "Bg", "allowed_in": "Raman", "gruneisen_parameter": 0.4, "slope_cm-1_per_GPa": 1.1, "kinetic_energy_and_motion": "Sn 74%, W 19%"}, {"frequency_cm-1": 87, "symmetry": "Bu", "allowed_in": "infrared", "gruneisen_parameter": 0.8, "slope_cm-1_per_GPa": 2.2, "kinetic_energy_and_motion": "Sn 88%"}, {"frequency_cm-1": 88, "symmetry": "Au", "allowed_in": "infrared", "gruneisen_parameter": 0.3, "slope_cm-1_per_GPa": 0.7, "kinetic_energy_and_motion": "Sn 66%, O 23%"}, {"frequency_cm-1": 91, "symmetry": "Ag", "allowed_in": "Raman", "gruneisen_parameter": 0.6, "slope_cm-1_per_GPa": 1.8, "kinetic_energy_and_motion": "Sn 66%, W 26%"}, {"frequency_cm-1": 96, "symmetry": "Bg", "allowed_in": "Raman", "gruneisen_parameter": 0.7, "slope_cm-1_per_GPa": 2.1, "kinetic_energy_and_motion": "Sn 70%, W 22%"}, {"frequency_cm-1": 99, "symmetry": "Bu", "allowed_in": "infrared", "gruneisen_parameter": 0.3, "slope_cm-1_per_GPa": 0.8, "kinetic_energy_and_motion": "Sn 75%, O 19%"}, {"frequency_cm-1": 101, "symmetry": "Bg", "allowed_in": "Raman", "gruneisen_parameter": 0.5, "slope_cm-1_per_GPa": 1.5, "kinetic_energy_and_motion": "Sn 77%, O 17%"}, {"frequency_cm-1": 103, "symmetry": "Ag", "allowed_in": "Raman", "gruneisen_parameter": 0.7, "slope_cm-1_per_GPa": 2.1, "kinetic_energy_and_motion": "Sn 43%, W 36%, O 20%"}, {"frequency_cm-1": 105, "symmetry": "Au", "allowed_in": "infrared", "gruneisen_parameter": 0.7, "slope_cm-1_per_GPa": 2.2, "kinetic_energy_and_motion": "Sn 71%, W 18%"}, {"frequency_cm-1": 106, "symmetry": "Ag", "allowed_in": "Raman", "gruneisen_parameter": 0.6, "slope_cm-1_per_GPa": 2.1, "kinetic_energy_and_motion": "Sn 82%"}, {"frequency_cm-1": 113, "symmetry": "Au", "allowed_in": "infrared", "gruneisen_parameter": 0.6, "slope_cm-1_per_GPa": 2.1, "kinetic_energy_and_motion": "Sn 61%, O 22%, W 16%"}, {"frequency_cm-1": 115, "symmetry": "Bg", "allowed_in": "Raman", "gruneisen_parameter": 1.2, "slope_cm-1_per_GPa": 4.3, "kinetic_energy_and_motion": "W 49%, Sn 43%"}, {"frequency_cm-1": 118, "symmetry": "Bu", "allowed_in": "infrared", "gruneisen_parameter": 0.6, "slope_cm-1_per_GPa": 2.2, "kinetic_energy_and_motion": "Sn 49%, O 27%, W 24%"}, {"frequency_cm-1": 126, "symmetry": "Ag", "allowed_in": "Raman", "gruneisen_parameter": 0.6, "slope_cm-1_per_GPa": 2.4, "kinetic_energy_and_motion": "Sn 68%, W 17%, O 15%"}, {"frequency_cm-1": 126, "symmetry": "Bg", "allowed_in": "Raman", "gruneisen_parameter": 0.5, "slope_cm-1_per_GPa": 1.8, "kinetic_energy_and_motion": "Sn 66%, W 17%, O 17%"}, {"frequency_cm-1": 135, "symmetry": "Au", "allowed_in": "infrared", "gruneisen_parameter": -0.3, "slope_cm-1_per_GPa": -1.5, "kinetic_energy_and_motion": "O 36%, Sn 34%, W 29%"}, {"frequency_cm-1": 138, "symmetry": "Ag", "allowed_in": "Raman", "gruneisen_parameter": 0.2, "slope_cm-1_per_GPa": 0.8, "kinetic_energy_and_motion": "O 40%, W 33%, Sn 27%"}, {"frequency_cm-1": 141, "symmetry": "Bu", "allowed_in": "infrared", "gruneisen_parameter": -0.2, "slope_cm-1_per_GPa": -0.9, "kinetic_energy_and_motion": "Sn 44%, W 32%, O 23%"}, {"frequency_cm-1": 148, "symmetry": "Bg", "allowed_in": "Raman", "gruneisen_parameter": 0.6, "slope_cm-1_per_GPa": 2.8, "kinetic_energy_and_motion": "O 39%, W 37%, Sn 24%"}, {"frequency_cm-1": 150, "symmetry": "Bu", "allowed_in": "infrared", "gruneisen_parameter": 0.1, "slope_cm-1_per_GPa": 0.6, "kinetic_energy_and_motion": "Sn 78%, O 15%"}, {"frequency_cm-1": 151, "symmetry": "Au", "allowed_in": "infrared", "gruneisen_parameter": 0.2, "slope_cm-1_per_GPa": 1.1, "kinetic_energy_and_motion": "Sn 79%"}, {"frequency_cm-1": 160, "symmetry": "Ag", "allowed_in": "Raman", "gruneisen_parameter": -0.1, "slope_cm-1_per_GPa": -0.3, "kinetic_energy_and_motion": "Sn 67%, O 17%, W 16%"}, {"frequency_cm-1": 166, "symmetry": "Bg", "allowed_in": "Raman", "gruneisen_parameter": 0.0, "slope_cm-1_per_GPa": -0.2, "kinetic_energy_and_motion": "Sn 57%, O 22%, W 20%"}, {"frequency_cm-1": 168, "symmetry": "Bg", "allowed_in": "Raman", "gruneisen_parameter": 0.2, "slope_cm-1_per_GPa": 1.2, "kinetic_energy_and_motion": "Sn 72%, O 19%"}, {"frequency_cm-1": 171, "symmetry": "Ag", "allowed_in": "Raman", "gruneisen_parameter": 0.57, "slope_cm-1_per_GPa": 3.1, "kinetic_energy_and_motion": "Sn 56%, W 23%, O 21%"}, {"frequency_cm-1": 173, "symmetry": "Bu", "allowed_in": "infrared", "gruneisen_parameter": 0.25, "slope_cm-1_per_GPa": 1.4, "kinetic_energy_and_motion": "O 59%, Sn 39%"}, {"frequency_cm-1": 177, "symmetry": "Au", "allowed_in": "infrared", "gruneisen_parameter": 0.33, "slope_cm-1_per_GPa": 1.8, "kinetic_energy_and_motion": "O 79%, Sn 17%"}, {"frequency_cm-1": 186, "symmetry": "Ag", "allowed_in": "Raman", "gruneisen_parameter": 0.19, "slope_cm-1_per_GPa": 1.1, "kinetic_energy_and_motion": "O 49%, Sn 48%"}, {"frequency_cm-1": 187, "symmetry": "Bg", "allowed_in": "Raman", "gruneisen_parameter": -0.31, "slope_cm-1_per_GPa": -1.8, "kinetic_energy_and_motion": "O 61%, Sn 32%"}, {"frequency_cm-1": 191, "symmetry": "Au", "allowed_in": "infrared", "gruneisen_parameter": -0.2, "slope_cm-1_per_GPa": -1.2, "kinetic_energy_and_motion": "Sn 79%, O 18%"}, {"frequency_cm-1": 194, "symmetry": "Bu", "allowed_in": "infrared", "gruneisen_parameter": -0.04, "slope_cm-1_per_GPa": -0.2, "kinetic_energy_and_motion": "Sn 61%, O 38%"}, {"frequency_cm-1": 195, "symmetry": "Bg", "allowed_in": "Raman", "gruneisen_parameter": 0.14, "slope_cm-1_per_GPa": 0.8, "kinetic_energy_and_motion": "Sn 58%, O 31%"}, {"frequency_cm-1": 204, "symmetry": "Au", "allowed_in": "infrared", "gruneisen_parameter": 0.77, "slope_cm-1_per_GPa": 4.9, "kinetic_energy_and_motion": "O 89%; turns WO₅ groups"}, {"frequency_cm-1": 208, "symmetry": "Ag", "allowed_in": "Raman", "gruneisen_parameter": 0.33, "slope_cm-1_per_GPa": 2.2, "kinetic_energy_and_motion": "O 74%, Sn 24%"}, {"frequency_cm-1": 211, "symmetry": "Bu", "allowed_in": "infrared", "gruneisen_parameter": 0.25, "slope_cm-1_per_GPa": 1.7, "kinetic_energy_and_motion": "O 86%; turns WO₅ groups"}, {"frequency_cm-1": 218, "symmetry": "Ag", "allowed_in": "Raman", "gruneisen_parameter": 0.08, "slope_cm-1_per_GPa": 0.5, "kinetic_energy_and_motion": "Sn 47%, O 43%"}, {"frequency_cm-1": 219, "symmetry": "Au", "allowed_in": "infrared", "gruneisen_parameter": 0.18, "slope_cm-1_per_GPa": 1.2, "kinetic_energy_and_motion": "O 57%, Sn 23%, W 20%"}, {"frequency_cm-1": 222, "symmetry": "Bg", "allowed_in": "Raman", "gruneisen_parameter": -0.22, "slope_cm-1_per_GPa": -1.5, "kinetic_energy_and_motion": "O 65%, Sn 26%"}, {"frequency_cm-1": 225, "symmetry": "Bu", "allowed_in": "infrared", "gruneisen_parameter": 0.27, "slope_cm-1_per_GPa": 1.9, "kinetic_energy_and_motion": "O 62%, Sn 23%"}, {"frequency_cm-1": 239, "symmetry": "Ag", "allowed_in": "Raman", "gruneisen_parameter": -0.35, "slope_cm-1_per_GPa": -2.6, "kinetic_energy_and_motion": "W 48%, O 38%"}, {"frequency_cm-1": 251, "symmetry": "Bg", "allowed_in": "Raman", "gruneisen_parameter": -0.26, "slope_cm-1_per_GPa": -2.0, "kinetic_energy_and_motion": "O 50%, W 33%, Sn 17%"}, {"frequency_cm-1": 261, "symmetry": "Bg", "allowed_in": "Raman", "gruneisen_parameter": 0.41, "slope_cm-1_per_GPa": 3.3, "kinetic_energy_and_motion": "O 93%; bends WO₅ groups"}, {"frequency_cm-1": 268, "symmetry": "Bu", "allowed_in": "infrared", "gruneisen_parameter": 0.03, "slope_cm-1_per_GPa": 0.2, "kinetic_energy_and_motion": "O 84%; bends WO₅ groups"}, {"frequency_cm-1": 270, "symmetry": "Ag", "allowed_in": "Raman", "gruneisen_parameter": 0.34, "slope_cm-1_per_GPa": 2.9, "kinetic_energy_and_motion": "O 91%; bends WO₅ groups"}, {"frequency_cm-1": 276, "symmetry": "Bg", "allowed_in": "Raman", "gruneisen_parameter": 0.38, "slope_cm-1_per_GPa": 3.3, "kinetic_energy_and_motion": "O 83%; bends WO₅ groups"}, {"frequency_cm-1": 288, "symmetry": "Au", "allowed_in": "infrared", "gruneisen_parameter": 0.37, "slope_cm-1_per_GPa": 3.4, "kinetic_energy_and_motion": "O 80%"}, {"frequency_cm-1": 292, "symmetry": "Ag", "allowed_in": "Raman", "gruneisen_parameter": 0.45, "slope_cm-1_per_GPa": 4.1, "kinetic_energy_and_motion": "O 89%; bends WO₅ groups"}, {"frequency_cm-1": 296, "symmetry": "Bu", "allowed_in": "infrared", "gruneisen_parameter": 0.58, "slope_cm-1_per_GPa": 5.3, "kinetic_energy_and_motion": "O 80%"}, {"frequency_cm-1": 302, "symmetry": "Au", "allowed_in": "infrared", "gruneisen_parameter": 0.23, "slope_cm-1_per_GPa": 2.2, "kinetic_energy_and_motion": "O 87%; bends WO₅ groups"}, {"frequency_cm-1": 311, "symmetry": "Bu", "allowed_in": "infrared", "gruneisen_parameter": 0.06, "slope_cm-1_per_GPa": 0.6, "kinetic_energy_and_motion": "O 90%; bends WO₅ groups"}, {"frequency_cm-1": 319, "symmetry": "Bu", "allowed_in": "infrared", "gruneisen_parameter": 0.04, "slope_cm-1_per_GPa": 0.4, "kinetic_energy_and_motion": "O 92%; bends WO₅ groups"}, {"frequency_cm-1": 325, "symmetry": "Au", "allowed_in": "infrared", "gruneisen_parameter": 0.55, "slope_cm-1_per_GPa": 5.7, "kinetic_energy_and_motion": "O 91%; bends WO₅ groups"}, {"frequency_cm-1": 328, "symmetry": "Au", "allowed_in": "infrared", "gruneisen_parameter": 0.0, "slope_cm-1_per_GPa": 0.0, "kinetic_energy_and_motion": "O 90%"}, {"frequency_cm-1": 333, "symmetry": "Ag", "allowed_in": "Raman", "gruneisen_parameter": 0.76, "slope_cm-1_per_GPa": 7.9, "kinetic_energy_and_motion": "O 98%; stretches Sn–O"}, {"frequency_cm-1": 334, "symmetry": "Bg", "allowed_in": "Raman", "gruneisen_parameter": 0.78, "slope_cm-1_per_GPa": 8.2, "kinetic_energy_and_motion": "O 98%; stretches Sn–O"}, {"frequency_cm-1": 346, "symmetry": "Bg", "allowed_in": "Raman", "gruneisen_parameter": -0.06, "slope_cm-1_per_GPa": -0.7, "kinetic_energy_and_motion": "O 97%; bends WO₅ groups"}, {"frequency_cm-1": 347, "symmetry": "Bu", "allowed_in": "infrared", "gruneisen_parameter": 0.2, "slope_cm-1_per_GPa": 2.2, "kinetic_energy_and_motion": "O 85%; stretches Sn–O"}, {"frequency_cm-1": 348, "symmetry": "Au", "allowed_in": "infrared", "gruneisen_parameter": 0.18, "slope_cm-1_per_GPa": 2.0, "kinetic_energy_and_motion": "O 86%; stretches Sn–O"}, {"frequency_cm-1": 352, "symmetry": "Ag", "allowed_in": "Raman", "gruneisen_parameter": 0.01, "slope_cm-1_per_GPa": 0.1, "kinetic_energy_and_motion": "O 97%; bends WO₅ groups"}, {"frequency_cm-1": 368, "symmetry": "Bg", "allowed_in": "Raman", "gruneisen_parameter": 0.16, "slope_cm-1_per_GPa": 1.9, "kinetic_energy_and_motion": "O 92%; bends WO₅ groups"}, {"frequency_cm-1": 368, "symmetry": "Ag", "allowed_in": "Raman", "gruneisen_parameter": -0.05, "slope_cm-1_per_GPa": -0.6, "kinetic_energy_and_motion": "O 92%; bends WO₅ groups"}, {"frequency_cm-1": 379, "symmetry": "Bg", "allowed_in": "Raman", "gruneisen_parameter": 0.69, "slope_cm-1_per_GPa": 8.2, "kinetic_energy_and_motion": "O 96%; stretches Sn–O"}, {"frequency_cm-1": 381, "symmetry": "Ag", "allowed_in": "Raman", "gruneisen_parameter": 0.85, "slope_cm-1_per_GPa": 10.1, "kinetic_energy_and_motion": "O 98%; stretches Sn–O"}, {"frequency_cm-1": 383, "symmetry": "Bu", "allowed_in": "infrared", "gruneisen_parameter": 0.56, "slope_cm-1_per_GPa": 6.8, "kinetic_energy_and_motion": "O 93%; stretches Sn–O"}, {"frequency_cm-1": 396, "symmetry": "Au", "allowed_in": "infrared", "gruneisen_parameter": 0.36, "slope_cm-1_per_GPa": 4.5, "kinetic_energy_and_motion": "O 90%; stretches Sn–O"}, {"frequency_cm-1": 399, "symmetry": "Au", "allowed_in": "infrared", "gruneisen_parameter": 0.12, "slope_cm-1_per_GPa": 1.5, "kinetic_energy_and_motion": "O 92%; bends WO₅ groups"}, {"frequency_cm-1": 402, "symmetry": "Bu", "allowed_in": "infrared", "gruneisen_parameter": -0.02, "slope_cm-1_per_GPa": -0.3, "kinetic_energy_and_motion": "O 89%; stretches Sn–O"}, {"frequency_cm-1": 406, "symmetry": "Bg", "allowed_in": "Raman", "gruneisen_parameter": -0.13, "slope_cm-1_per_GPa": -1.7, "kinetic_energy_and_motion": "O 92%; bends WO₅ groups"}, {"frequency_cm-1": 406, "symmetry": "Ag", "allowed_in": "Raman", "gruneisen_parameter": -0.11, "slope_cm-1_per_GPa": -1.4, "kinetic_energy_and_motion": "O 91%; bends WO₅ groups"}, {"frequency_cm-1": 427, "symmetry": "Bu", "allowed_in": "infrared", "gruneisen_parameter": 0.31, "slope_cm-1_per_GPa": 4.2, "kinetic_energy_and_motion": "O 90%; stretches Sn–O"}, {"frequency_cm-1": 442, "symmetry": "Bg", "allowed_in": "Raman", "gruneisen_parameter": 0.09, "slope_cm-1_per_GPa": 1.2, "kinetic_energy_and_motion": "O 97%; bends WO₅ groups"}, {"frequency_cm-1": 442, "symmetry": "Ag", "allowed_in": "Raman", "gruneisen_parameter": 0.12, "slope_cm-1_per_GPa": 1.6, "kinetic_energy_and_motion": "O 97%; bends WO₅ groups"}, {"frequency_cm-1": 447, "symmetry": "Au", "allowed_in": "infrared", "gruneisen_parameter": 0.32, "slope_cm-1_per_GPa": 4.5, "kinetic_energy_and_motion": "O 97%; stretches Sn–O"}, {"frequency_cm-1": 448, "symmetry": "Bu", "allowed_in": "infrared", "gruneisen_parameter": 0.33, "slope_cm-1_per_GPa": 4.6, "kinetic_energy_and_motion": "O 97%; stretches Sn–O"}, {"frequency_cm-1": 454, "symmetry": "Au", "allowed_in": "infrared", "gruneisen_parameter": 0.62, "slope_cm-1_per_GPa": 8.8, "kinetic_energy_and_motion": "O 89%; stretches Sn–O"}, {"frequency_cm-1": 455, "symmetry": "Ag", "allowed_in": "Raman", "gruneisen_parameter": 0.65, "slope_cm-1_per_GPa": 9.3, "kinetic_energy_and_motion": "O 96%; stretches Sn–O"}, {"frequency_cm-1": 458, "symmetry": "Bg", "allowed_in": "Raman", "gruneisen_parameter": 0.69, "slope_cm-1_per_GPa": 9.8, "kinetic_energy_and_motion": "O 96%; stretches Sn–O"}, {"frequency_cm-1": 508, "symmetry": "Bu", "allowed_in": "infrared", "gruneisen_parameter": 0.02, "slope_cm-1_per_GPa": 0.3, "kinetic_energy_and_motion": "O 94%; stretches Sn–O"}, {"frequency_cm-1": 510, "symmetry": "Au", "allowed_in": "infrared", "gruneisen_parameter": -0.11, "slope_cm-1_per_GPa": -1.7, "kinetic_energy_and_motion": "O 94%; bends WO₅ groups"}, {"frequency_cm-1": 523, "symmetry": "Ag", "allowed_in": "Raman", "gruneisen_parameter": -0.12, "slope_cm-1_per_GPa": -1.9, "kinetic_energy_and_motion": "O 95%; bends WO₅ groups"}, {"frequency_cm-1": 523, "symmetry": "Bg", "allowed_in": "Raman", "gruneisen_parameter": -0.11, "slope_cm-1_per_GPa": -1.8, "kinetic_energy_and_motion": "O 95%; bends WO₅ groups"}, {"frequency_cm-1": 552, "symmetry": "Bu", "allowed_in": "infrared", "gruneisen_parameter": 0.05, "slope_cm-1_per_GPa": 0.9, "kinetic_energy_and_motion": "O 95%; stretches Sn–O"}, {"frequency_cm-1": 567, "symmetry": "Au", "allowed_in": "infrared", "gruneisen_parameter": 0.13, "slope_cm-1_per_GPa": 2.2, "kinetic_energy_and_motion": "O 95%; stretches Sn–O"}, {"frequency_cm-1": 576, "symmetry": "Ag", "allowed_in": "Raman", "gruneisen_parameter": 0.1, "slope_cm-1_per_GPa": 1.8, "kinetic_energy_and_motion": "O 97%; stretches W–O antisymmetrically"}, {"frequency_cm-1": 579, "symmetry": "Bg", "allowed_in": "Raman", "gruneisen_parameter": 0.04, "slope_cm-1_per_GPa": 0.7, "kinetic_energy_and_motion": "O 97%; stretches W–O antisymmetrically"}, {"frequency_cm-1": 595, "symmetry": "Au", "allowed_in": "infrared", "gruneisen_parameter": 0.3, "slope_cm-1_per_GPa": 5.6, "kinetic_energy_and_motion": "O 99%; stretches W–O antisymmetrically"}, {"frequency_cm-1": 599, "symmetry": "Bu", "allowed_in": "infrared", "gruneisen_parameter": 0.23, "slope_cm-1_per_GPa": 4.4, "kinetic_energy_and_motion": "O 98%; stretches W–O antisymmetrically"}, {"frequency_cm-1": 616, "symmetry": "Bg", "allowed_in": "Raman", "gruneisen_parameter": 0.18, "slope_cm-1_per_GPa": 3.4, "kinetic_energy_and_motion": "O 96%; stretches W–O antisymmetrically"}, {"frequency_cm-1": 617, "symmetry": "Ag", "allowed_in": "Raman", "gruneisen_parameter": 0.19, "slope_cm-1_per_GPa": 3.7, "kinetic_energy_and_motion": "O 96%; stretches W–O antisymmetrically"}, {"frequency_cm-1": 653, "symmetry": "Au", "allowed_in": "infrared", "gruneisen_parameter": -0.07, "slope_cm-1_per_GPa": -1.4, "kinetic_energy_and_motion": "O 96%; stretches W–O antisymmetrically"}, {"frequency_cm-1": 655, "symmetry": "Bu", "allowed_in": "infrared", "gruneisen_parameter": -0.05, "slope_cm-1_per_GPa": -1.1, "kinetic_energy_and_motion": "O 95%; stretches W–O antisymmetrically"}, {"frequency_cm-1": 670, "symmetry": "Ag", "allowed_in": "Raman", "gruneisen_parameter": 0.07, "slope_cm-1_per_GPa": 1.4, "kinetic_energy_and_motion": "O 98%; stretches W–O antisymmetrically"}, {"frequency_cm-1": 676, "symmetry": "Bg", "allowed_in": "Raman", "gruneisen_parameter": 0.08, "slope_cm-1_per_GPa": 1.7, "kinetic_energy_and_motion": "O 98%; stretches W–O antisymmetrically"}, {"frequency_cm-1": 752, "symmetry": "Ag", "allowed_in": "Raman", "gruneisen_parameter": -0.11, "slope_cm-1_per_GPa": -2.7, "kinetic_energy_and_motion": "O 93%; stretches W–O"}, {"frequency_cm-1": 763, "symmetry": "Bu", "allowed_in": "infrared", "gruneisen_parameter": -0.05, "slope_cm-1_per_GPa": -1.1, "kinetic_energy_and_motion": "O 94%; stretches W–O"}, {"frequency_cm-1": 785, "symmetry": "Au", "allowed_in": "infrared", "gruneisen_parameter": -0.1, "slope_cm-1_per_GPa": -2.4, "kinetic_energy_and_motion": "O 92%; stretches W–O"}, {"frequency_cm-1": 791, "symmetry": "Bg", "allowed_in": "Raman", "gruneisen_parameter": -0.03, "slope_cm-1_per_GPa": -0.7, "kinetic_energy_and_motion": "O 95%; stretches W–O"}, {"frequency_cm-1": 884, "symmetry": "Au", "allowed_in": "infrared", "gruneisen_parameter": -0.06, "slope_cm-1_per_GPa": -1.7, "kinetic_energy_and_motion": "O 97%; stretches W–O"}, {"frequency_cm-1": 884, "symmetry": "Bu", "allowed_in": "infrared", "gruneisen_parameter": -0.09, "slope_cm-1_per_GPa": -2.5, "kinetic_energy_and_motion": "O 97%; stretches W–O"}, {"frequency_cm-1": 893, "symmetry": "Ag", "allowed_in": "Raman", "gruneisen_parameter": -0.08, "slope_cm-1_per_GPa": -2.3, "kinetic_energy_and_motion": "O 96%; stretches W–O"}, {"frequency_cm-1": 906, "symmetry": "Bg", "allowed_in": "Raman", "gruneisen_parameter": -0.12, "slope_cm-1_per_GPa": -3.4, "kinetic_energy_and_motion": "O 95%; stretches W–O"}], "bulk_modulus_GPa": 32, "percent_change_of_axes_for_1_percent_of_volume": {"a": 0.5, "b": 0.11, "c": 0.36}}, "ground_state": {"method": "r²SCAN+rVV10", "program": "dft", "energy_above_hull_meV_per_atom": 35, "magnetic_order": "none"}, "notes_on_the_results": {"notes": ["A separate calculation of its harmonic spectrum, by frozen waves, found no imaginary mode at its own wavevectors."]}, "run_times": {"this_property": ["r²SCAN+rVV10 relaxation in a fixed cell, 9 runs (40 atoms, 60 k-points): from 23 s (1 step) to 3.8 min (7 steps) on 16 vCPUs, summing to 12 min.", "r²SCAN+rVV10 finite-difference Γ-point phonons with their ground state, 3 runs (40 atoms, 30 k-points): 12 to 17 min each on 16 vCPUs (AMD EPYC), summing to 46 min.", "Together these used 15 vCPU-hours."]}}